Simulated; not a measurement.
{"series": "A free film of non-polar orthorhombic (Pbcn) HfO2 with (110) faces, at its crystal's own lattice, bare", "what_changes": "the thickness", "about": "These values are gathered from the members' own records, and the series may have further members that aren't given here. A pair of members is compared in the methods that have both. The methods disagree on it if two put it in opposite orders, each by more than any stated margin, and it's otherwise too close to tell if one is within that margin. Signs are counted likewise. A percentage is null where the mean size is within the margin. Agreement between methods doesn't show that they're right.", "quantities": [{"quantity": "the mean surface energy of its two faces, in J/m²", "methods_and_checks": ["Single points, in VASP unless another code is named, on r²SCAN+rVV10 structures that the learned potential PET-MAD searched, at 0 K with static nuclei. One-shot HSE06 is HSE06's energy and levels on r²SCAN+rVV10's orbitals, without self-consistency. r²SCAN+rVV10's bare surface energies, as means over Wulff shapes, against 17 measured on oxides, nearly all by calorimetry on powders: 28% off on average (our mark is 25%), and 7 are too large in size; the changes between them are 79% off (mark 50%), and 37 of 49 go the right way. This missed our marks. The measurements disagree too: monoclinic ZrO2 has 3.45 J/m² by its heat of solution (Radha et al., 2009), and 1.93 by that of adsorbing water (Drazin and Castro, 2015). r²SCAN+rVV10's shifts of the outer atoms, against 18 from diffraction on TiO2, Al2O3, MgO and ZnO: 64% off on average (our mark is 40%), and 12 are too large in size; 16 of 18 have the right sign. This missed our marks. A search with twice the effort, from another seed, found a lower form, by over 0.02 J/m², in 0 of 40 bare films that keep their phase. The largest gain was 0.00 J/m², or 0% of their mean surface energy. The records give the forms so found, but a film with no such start may have missed as much."], "members": [{"member": "2 layers", "r²SCAN+rVV10": 1.727, "r²SCAN": 1.525, "PBEsol": 1.38, "LDA": 1.533, "one-shot HSE06": 1.388, "HSE06": 1.383}, {"member": "3 layers", "r²SCAN+rVV10": 1.805, "r²SCAN": 1.598, "PBEsol": 1.454, "LDA": 1.607, "one-shot HSE06": 1.461, "HSE06": 1.456}, {"member": "4 layers", "r²SCAN+rVV10": 1.821, "r²SCAN": 1.613, "PBEsol": 1.469, "LDA": 1.622, "one-shot HSE06": 1.476, "HSE06": 1.471, "PBEsol in Quantum ESPRESSO": 1.458}, {"member": "6 layers", "r²SCAN+rVV10": 1.824, "r²SCAN": 1.615, "PBEsol": 1.472, "LDA": 1.624, "one-shot HSE06": 1.476}], "agreement": {"margin": 0.02, "all methods": {"on_each_member's_sign": {"agree": 4, "disagree": 0}, "on_each_pair's_order": {"agree": 3, "disagree": 0, "too_close_to_tell": 3}}, "r²SCAN against r²SCAN+rVV10": {"on_each_member's_sign": {"agree": 4, "disagree": 0}, "on_each_pair's_order": {"agree": 3, "disagree": 0, "too_close_to_tell": 3}, "mean_difference": -0.207, "mean_absolute_difference_as_percent_of_the_mean_size": 11.5, "mean_absolute_difference_in_changes_between_members_as_percent_of_their_mean_size": 7.2}, "PBEsol against r²SCAN+rVV10": {"on_each_member's_sign": {"agree": 4, "disagree": 0}, "on_each_pair's_order": {"agree": 3, "disagree": 0, "too_close_to_tell": 3}, "mean_difference": -0.351, "mean_absolute_difference_as_percent_of_the_mean_size": 19.5, "mean_absolute_difference_in_changes_between_members_as_percent_of_their_mean_size": 5.2}, "LDA against r²SCAN+rVV10": {"on_each_member's_sign": {"agree": 4, "disagree": 0}, "on_each_pair's_order": {"agree": 3, "disagree": 0, "too_close_to_tell": 3}, "mean_difference": -0.198, "mean_absolute_difference_as_percent_of_the_mean_size": 11.0, "mean_absolute_difference_in_changes_between_members_as_percent_of_their_mean_size": 6.2}, "one-shot HSE06 against r²SCAN+rVV10": {"on_each_member's_sign": {"agree": 4, "disagree": 0}, "on_each_pair's_order": {"agree": 3, "disagree": 0, "too_close_to_tell": 3}, "mean_difference": -0.344, "mean_absolute_difference_as_percent_of_the_mean_size": 19.2, "mean_absolute_difference_in_changes_between_members_as_percent_of_their_mean_size": 9.1}, "HSE06 against r²SCAN+rVV10": {"on_each_member's_sign": {"agree": 3, "disagree": 0}, "on_each_pair's_order": {"agree": 2, "disagree": 0, "too_close_to_tell": 1}, "mean_difference": -0.348, "mean_absolute_difference_as_percent_of_the_mean_size": 19.5, "mean_absolute_difference_in_changes_between_members_as_percent_of_their_mean_size": 6.4}}}, {"quantity": "the film's energy over the compound's usual crystal, in meV per cation", "methods_and_checks": ["Single points, in VASP unless another code is named, on r²SCAN+rVV10 structures that the learned potential PET-MAD searched, at 0 K with static nuclei. One-shot HSE06 is HSE06's energy and levels on r²SCAN+rVV10's orbitals, without self-consistency. r²SCAN+rVV10's bare surface energies, as means over Wulff shapes, against 17 measured on oxides, nearly all by calorimetry on powders: 28% off on average (our mark is 25%), and 7 are too large in size; the changes between them are 79% off (mark 50%), and 37 of 49 go the right way. This missed our marks. The measurements disagree too: monoclinic ZrO2 has 3.45 J/m² by its heat of solution (Radha et al., 2009), and 1.93 by that of adsorbing water (Drazin and Castro, 2015). r²SCAN+rVV10's shifts of the outer atoms, against 18 from diffraction on TiO2, Al2O3, MgO and ZnO: 64% off on average (our mark is 40%), and 12 are too large in size; 16 of 18 have the right sign. This missed our marks. A search with twice the effort, from another seed, found a lower form, by over 0.02 J/m², in 0 of 40 bare films that keep their phase. The largest gain was 0.00 J/m², or 0% of their mean surface energy. The records give the forms so found, but a film with no such start may have missed as much."], "members": [{"member": "2 layers", "r²SCAN+rVV10": 1175.5, "r²SCAN": 1024.3, "PBEsol": 975.9, "LDA": 1121.2, "one-shot HSE06": 913.4, "HSE06": 910.5}, {"member": "3 layers", "r²SCAN+rVV10": 855.4, "r²SCAN": 743.6, "PBEsol": 725.4, "LDA": 839.4, "one-shot HSE06": 660.5, "HSE06": 658.7}, {"member": "4 layers", "r²SCAN+rVV10": 676.7, "r²SCAN": 585.5, "PBEsol": 582.0, "LDA": 680.3, "one-shot HSE06": 516.2, "HSE06": 514.9}, {"member": "6 layers", "r²SCAN+rVV10": 491.7, "r²SCAN": 421.6, "PBEsol": 433.0, "LDA": 515.6, "one-shot HSE06": 366.0}], "agreement": {"margin": 3.0, "all methods": {"on_each_member's_sign": {"agree": 4, "disagree": 0}, "on_each_pair's_order": {"agree": 6, "disagree": 0}}, "r²SCAN against r²SCAN+rVV10": {"on_each_member's_sign": {"agree": 4, "disagree": 0}, "on_each_pair's_order": {"agree": 6, "disagree": 0}, "mean_difference": -106.0, "mean_absolute_difference_as_percent_of_the_mean_size": 13.3, "mean_absolute_difference_in_changes_between_members_as_percent_of_their_mean_size": 11.8}, "PBEsol against r²SCAN+rVV10": {"on_each_member's_sign": {"agree": 4, "disagree": 0}, "on_each_pair's_order": {"agree": 6, "disagree": 0}, "mean_difference": -121.0, "mean_absolute_difference_as_percent_of_the_mean_size": 15.1, "mean_absolute_difference_in_changes_between_members_as_percent_of_their_mean_size": 20.5}, "LDA against r²SCAN+rVV10": {"on_each_member's_sign": {"agree": 4, "disagree": 0}, "on_each_pair's_order": {"agree": 6, "disagree": 0}, "mean_difference": -10.7, "mean_absolute_difference_as_percent_of_the_mean_size": 3.1, "mean_absolute_difference_in_changes_between_members_as_percent_of_their_mean_size": 11.4}, "one-shot HSE06 against r²SCAN+rVV10": {"on_each_member's_sign": {"agree": 4, "disagree": 0}, "on_each_pair's_order": {"agree": 6, "disagree": 0}, "mean_difference": -186.0, "mean_absolute_difference_as_percent_of_the_mean_size": 23.2, "mean_absolute_difference_in_changes_between_members_as_percent_of_their_mean_size": 19.9}, "HSE06 against r²SCAN+rVV10": {"on_each_member's_sign": {"agree": 3, "disagree": 0}, "on_each_pair's_order": {"agree": 3, "disagree": 0}, "mean_difference": -208.0, "mean_absolute_difference_as_percent_of_the_mean_size": 23.0, "mean_absolute_difference_in_changes_between_members_as_percent_of_their_mean_size": 20.7}}}, {"quantity": "the film's gap, in eV", "methods_and_checks": ["Single points, in VASP unless another code is named, on r²SCAN+rVV10 structures that the learned potential PET-MAD searched, at 0 K with static nuclei. One-shot HSE06 is HSE06's energy and levels on r²SCAN+rVV10's orbitals, without self-consistency. The crystals' ionisation energies in HSE06, one-shot or self-consistent, against 9 from photoemission on oxides and GaN: 7% off on average (our mark is 10%), and 3 are too large in size; the changes between them are 71% off (mark 50%), and 24 of 27 go the right way. This missed our marks. A search with twice the effort, from another seed, found a lower form, by over 0.02 J/m², in 0 of 40 bare films that keep their phase. The largest gain was 0.00 J/m², or 0% of their mean surface energy. The records give the forms so found, but a film with no such start may have missed as much. One-shot gaps are wider than self-consistent ones by 10% in TiO2, 32% in CeO2, and within 5% of them in our other compounds that had both."], "members": [{"member": "2 layers", "r²SCAN+rVV10": 5.13, "one-shot HSE06": 6.14, "HSE06": 6.04}, {"member": "3 layers", "r²SCAN+rVV10": 4.86, "one-shot HSE06": 6.03, "HSE06": 5.88}, {"member": "4 layers", "r²SCAN+rVV10": 4.87, "one-shot HSE06": 6.02, "HSE06": 5.86}, {"member": "6 layers", "r²SCAN+rVV10": 4.88, "one-shot HSE06": 6.03}], "agreement": {"margin": 0.05, "all methods": {"on_each_member's_sign": {"agree": 4, "disagree": 0}, "on_each_pair's_order": {"agree": 3, "disagree": 0, "too_close_to_tell": 3}}, "one-shot HSE06 against r²SCAN+rVV10": {"on_each_member's_sign": {"agree": 4, "disagree": 0}, "on_each_pair's_order": {"agree": 3, "disagree": 0, "too_close_to_tell": 3}, "mean_difference": 1.12, "mean_absolute_difference_as_percent_of_the_mean_size": 22.7, "mean_absolute_difference_in_changes_between_members_as_percent_of_their_mean_size": 58.5}, "HSE06 against r²SCAN+rVV10": {"on_each_member's_sign": {"agree": 3, "disagree": 0}, "on_each_pair's_order": {"agree": 2, "disagree": 0, "too_close_to_tell": 1}, "mean_difference": 0.973, "mean_absolute_difference_as_percent_of_the_mean_size": 19.7, "mean_absolute_difference_in_changes_between_members_as_percent_of_their_mean_size": 40.7}}}, {"quantity": "the crystal's ionisation energy through the film's faces, as their mean, in eV", "methods_and_checks": ["Single points, in VASP unless another code is named, on r²SCAN+rVV10 structures that the learned potential PET-MAD searched, at 0 K with static nuclei. One-shot HSE06 is HSE06's energy and levels on r²SCAN+rVV10's orbitals, without self-consistency. The crystals' ionisation energies in HSE06, one-shot or self-consistent, against 9 from photoemission on oxides and GaN: 7% off on average (our mark is 10%), and 3 are too large in size; the changes between them are 71% off (mark 50%), and 24 of 27 go the right way. This missed our marks. A search with twice the effort, from another seed, found a lower form, by over 0.02 J/m², in 0 of 40 bare films that keep their phase. The largest gain was 0.00 J/m², or 0% of their mean surface energy. The records give the forms so found, but a film with no such start may have missed as much. One-shot gaps are wider than self-consistent ones by 10% in TiO2, 32% in CeO2, and within 5% of them in our other compounds that had both."], "members": [{"member": "2 layers", "r²SCAN+rVV10": 7.13, "one-shot HSE06": 7.87, "HSE06": 7.84}, {"member": "3 layers", "r²SCAN+rVV10": 7.1, "one-shot HSE06": 7.83, "HSE06": 7.79}, {"member": "4 layers", "r²SCAN+rVV10": 7.07, "one-shot HSE06": 7.81, "HSE06": 7.76}, {"member": "6 layers", "r²SCAN+rVV10": 7.06, "one-shot HSE06": 7.79}], "agreement": {"margin": 0.05, "all methods": {"on_each_member's_sign": {"agree": 4, "disagree": 0}, "on_each_pair's_order": {"agree": 2, "disagree": 0, "too_close_to_tell": 4}}, "one-shot HSE06 against r²SCAN+rVV10": {"on_each_member's_sign": {"agree": 4, "disagree": 0}, "on_each_pair's_order": {"agree": 2, "disagree": 0, "too_close_to_tell": 4}, "mean_difference": 0.735, "mean_absolute_difference_as_percent_of_the_mean_size": 10.4, "mean_absolute_difference_in_changes_between_members_as_percent_of_their_mean_size": null}, "HSE06 against r²SCAN+rVV10": {"on_each_member's_sign": {"agree": 3, "disagree": 0}, "on_each_pair's_order": {"agree": 1, "disagree": 0, "too_close_to_tell": 2}, "mean_difference": 0.697, "mean_absolute_difference_as_percent_of_the_mean_size": 9.8, "mean_absolute_difference_in_changes_between_members_as_percent_of_their_mean_size": null}}}, {"quantity": "the mean surface stress, in N/m", "methods_and_checks": ["Single points, in VASP unless another code is named, on r²SCAN+rVV10 structures that the learned potential PET-MAD searched, at 0 K with static nuclei. One-shot HSE06 is HSE06's energy and levels on r²SCAN+rVV10's orbitals, without self-consistency. It hasn't been checked against measurements. A search with twice the effort, from another seed, found a lower form, by over 0.02 J/m², in 0 of 40 bare films that keep their phase. The largest gain was 0.00 J/m², or 0% of their mean surface energy. The records give the forms so found, but a film with no such start may have missed as much."], "members": [{"member": "2 layers", "r²SCAN+rVV10": -1.87}, {"member": "3 layers", "r²SCAN+rVV10": -1.91}, {"member": "4 layers", "r²SCAN+rVV10": -1.81}, {"member": "6 layers", "r²SCAN+rVV10": -1.81}]}]}